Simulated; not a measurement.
{"formula": "Y2RuRh", "space_group": "P4/mmm", "property": "Mössbauer parameters", "of": {"nucleus": "99Ru"}, "method": {"name": "r²SCAN", "program": "dft", "known_error": "In our tests its isomer shifts missed 11 measured ones by 0.06 mm/s on average, of a range of 1.9."}, "notes": ["The parameters are for atoms at rest. Velocities are for the γ ray of 89.4 keV. The coupling is eQVzz, for the excited level's tabulated quadrupole moment Q of +231 mb (Stone, IAEA, INDC(NDS)-0833, 2021).", "The isomer shift is against Ru metal, from the density at the nucleus by a straight line that is fitted to the measured shifts of 11 sites. Four of those are complex ions, which we calculated in salts of our own choice. We haven't compared this nucleus's calculated couplings with measured ones."], "structure": {"cell": {"a": 3.408, "c": 6.781}, "sites": [["Y", "2g", 0, 0, 0.2467], ["Ru", "1c", 0.5, 0.5, 0], ["Rh", "1d", 0.5, 0.5, 0.5]], "relaxed_in": "r²SCAN", "starting_structure": "a calculated one from the Open Quantum Materials Database"}, "values": {"sites": {"Ru": {"isomer_shift_mm_per_s": -0.18, "quadrupole_coupling_mm_per_s": 0.15, "Vzz_1e21_V_per_m2": 1.97, "asymmetry": 0, "Vzz_axis": "along c"}}}, "ground_state": {"method": "r²SCAN", "program": "dft", "energy_above_hull_meV_per_atom": 3, "magnetic_order": "none"}, "notes_on_the_results": {"notes": ["By Löwdin's projections, Ru's d orbitals hold 7.57 electrons, and dxy + dx²−y² − (dxz + dyz)/2 − dz² is −0.02, with z along the axis of Vzz. These counts move charge from anions to cations, so they compare only between sites with like neighbours, and to about 0.03 electron. A positive imbalance makes Vzz more positive, but uneven p orbitals, which aren't counted, often outweigh it."]}, "run_times": {"this_property": ["r²SCAN single point with electric field gradients (4 atoms, 12,672 k-points): 15 s on 16 vCPUs (AMD EPYC).", "r²SCAN single point with electric field gradients (4 atoms, 5,054 k-points): 19 s on 4 vCPUs (AMD EPYC).", "r²SCAN single point (4 atoms, 2,700 k-points): 19 s on 4 vCPUs (AMD EPYC).", "Together these used 6.5 vCPU-minutes."]}}